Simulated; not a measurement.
{"property": "core-level binding energies and their shifts (XPS)", "surface": "hydroxylated monoclinic HfO₂(-111), with 2.3 terminal OH and 2.3 bridging OH per nm²", "species": "What this step leaves on the surface.", "step": "First ligand exchange, on hydroxylated monoclinic HfO₂(-111), with 2.3 terminal OH and 2.3 bridging OH per nm²: InMe₃ binds at O–H and loses Me as CH₄", "equation": "O–H* + InMe₃ → O–InMe₂* + CH₄", "notation": "A star marks what is bound to the surface. Me is methyl.", "molecules": ["InMe₃, trimethylindium (TMIn)", "CH₄, methane"], "structure_from": "r²SCAN+rVV10 in our DFT code relaxed it, after a search with a learned potential. In that functional the step's energy is -2.25 eV, where a negative one is downhill. That doesn't show that the step occurs, and the product may have lower forms.", "series": ["Core levels after a step on several surfaces: InMe₃ binds at X–H and loses Me as CH₄, changing the surface", "Core levels after a step on hydroxylated monoclinic HfO₂(-111), with 2.3 terminal OH and 2.3 bridging OH per nm²: MMe₃ binds at O–H and loses Me as CH₄, changing the central atom M", "Core levels after a step on hydroxylated monoclinic HfO₂(-111), with 2.3 terminal OH and 2.3 bridging OH per nm²: InL₃ binds at O–H and loses L as HL, changing the ligand L", "Core levels after a step on hydroxylated monoclinic HfO₂(-111), with 2.3 terminal OH and 2.3 bridging OH per nm²: a precursor of In binds at O–H and loses Me as CH₄, changing the rest of the precursor", "Core levels after a step on hydroxylated monoclinic HfO₂(-111), with 2.3 terminal OH and 2.3 bridging OH per nm²: InMe₃ loses one Me after another, the first as it arrives from the gas, changing the number of ligands already lost"], "slab": "The slab was cut from the bulk crystal, with 3 trilayers, of which the lowest is held. Water was split on it, at places that were sought with the learned potential PET-MAD and ranked in r²SCAN+rVV10. Its back has the same ending, which is held too. Here its cell has 78 O, 36 Hf, 17 H, In and 2 C in all, on 1.31 nm², which makes 0.76 of the added species per nm². A terminal OH can lean over to bridge two Hf at almost no change of energy, so an adsorbate can move it. On the like face of ZrO₂ every OH is bridging.", "definition": "A binding energy is the energy that takes one electron out of that atom's core shell, with the other electrons relaxed and the nuclei held, as in the main line of an X-ray photoelectron spectrum (XPS). It counts from the clean face's vacuum level, with the substrate's own lines held where they are on the clean face, as spectra are aligned in practice. A measured spectrum counts from the sample's Fermi level, and so lies several eV lower, so it's the distances between the lines here, the substrate's included, that compare with one. A shift is this line less the other, so that a positive one is a higher binding energy. Its initial-state part is the change in the depth of the shell's Kohn–Sham level without a hole, and its final-state part is the rest, which is negative where the hole is better screened. Satellites, multiplets and vibrations are left out.", "method": "Plane-wave PAW DFT in VASP 6.6.1, in r²SCAN, HSE06 and PBEsol, all on that one structure, with a cutoff of 450 eV, real-space projectors, Gaussian smearing of 0.05 eV, the Γ point, and the Coulomb kernel cut off across the vacuum. The PAW files are O, Hf_sv_GW, H, In_d and C. Each energy is the difference of two self-consistent total energies, with and without the hole (ΔSCF). The hole is spherical and has no spin, and the rest of the core is frozen. The runs have no spin. The electron leaves the slab. Our own classical correction turns the thin slab, with a hole in every cell, into a thick solid with one hole. It treats the hole as a charge in a layered dielectric (after Komsa and Pasquarello, Phys. Rev. Lett. 110, 095505, 2013), whose permittivity is the slab's own answer to a field in r²SCAN. With a hole the bands' fillings are held, with few or no empty bands, so VASP's warnings of too few bands and of their order are expected. The energy is minimised until a step gains under 3 meV, or for at most 16 steps (twice, if those still gain over 30), in PBEsol from the ground state's orbitals, and then in each other functional from the last one's. That aims at the state which grows out of the ground state, though where the hole pulls an empty level down, electrons can drift into it. Charges are Bader's, from critic2, and count the hole's own. They're only a rough guide to a shift, since a hole makes its atom's basin swell, and the border between two atoms of one element moves easily. So a species' gain of Bader electrons overstates what the hole draws from the slab, most of all where its atom is bonded to the surface. A bond here is a distance within about 0.4 Å of the sum of two covalent radii.", "scale": "The calculation gives only differences, so each functional is made to match one measured line of each element, which no shift depends on: In 3d5/2 at 443.9 eV from the Fermi level in indium (as given by the X-Ray Data Booklet), with HSE06 made to match r²SCAN on InMe3 gas instead; C 1s at 290.84 eV in CH4 gas (as given by Wang and Chong, 2025); O 1s at 539.9 eV in H2O gas (as given by Ozaki et al., 2016); Hf 4f7/2 at 14.2 eV from the Fermi level in hafnium (as given by the X-Ray Data Booklet), with HSE06 made to match r²SCAN on HfCl4 gas instead. ", "known_errors": "Our lab check was on OH, water and small molecules on oxides, half of them on TiO₂. r²SCAN missed 14 measured shifts between two lines of one element in one sample by 0.30 eV on average, or 11% of their mean size (HSE06 by 0.31 eV and PBEsol by 0.29 eV), and by 1.1 at most, and had the right sign in 14 of the 14 of 0.2 eV or more. It missed 4 distances between lines of unlike elements by 0.34 eV on average, or 0.16% (HSE06 by 0.26 eV and PBEsol by 0.53 eV), and by 0.5 at most. That met our own marks. It had no case like this one, with such a species on this sort of substrate, so these values' errors may be larger. The scale of In and Hf is set in a metallic crystal, and carries over to other materials less well. On such scales r²SCAN's binding energies of gases were off from measurements by -0.1 to +0.1 eV for Sn, -1.2 to -0.3 eV for Ti, -1.1 to -0.3 eV for Cr, +0.3 to +0.4 eV for Fe and +0.2 to +0.9 eV for Co (at most 0.3%), and no other element was tested. A distance between such a line and another element's has that error too, and shifts between like compounds should be surer. On the molecules by which we chose the PAW files, r²SCAN's shifts differed on average from those of all-electron PySCF, whose whole core relaxes, by 0.04 eV for In (2%; 3 molecules; 0.08 eV in the final-state part alone), 0.05 eV for C (1%; 10 molecules; 0.03 eV in the final-state part alone), 0.03 eV for O (2%; 8 molecules; 0.05 eV in the final-state part alone) and 0.04 eV for Hf (2%; 3 molecules; 0.25 eV in the final-state part alone). In tests on a few insulators and semiconductors, a line moved by 0.03 eV on average and 0.16 at most with the holes twice as far apart, at the same coverage (21 holes, in PBEsol); by 0.03 eV on average and 0.10 at most with a thicker slab (9 holes, in PBEsol); by 0.01 eV on average and 0.08 at most with a finer k-mesh (15 holes, in PBEsol); by 0.03 eV on average and 0.13 at most with a cutoff of 600 eV and exact projectors (9 holes, in r²SCAN). Between our thin slabs of one compound, the distance of the substrate's own lines from each other varies by up to about 0.4 eV (0.7 in SrTiO₃). No shift of a surface species from a free molecule was checked against measurements, and such a one also has the error of the face's vacuum level. The lines are for this coverage, and include the field of the species in the other cells. In three PBEsol tests outside metals, a quarter of the coverage moved a line by 0.14 to 0.37 eV, or 14 to 27% of the species' change to the vacuum level. A line also depends on its structure: bonds 0.02 Å shorter moved one molecule's Hf 4f by 0.22 eV.", "substrate": {"about": "Its own lines are of a hole on one atom near the clean slab's middle, which is only 5 Å under its outermost atoms, moved by their initial-state shifts to the mean of that element's atoms there.", "binding_energy_eV": {"Hf 4f7/2": {"r²SCAN": 21.33, "HSE06": 21.31, "PBEsol": 20.97}, "O 1s": {"r²SCAN": 535.2, "HSE06": 535.2, "PBEsol": 535.35}}, "standard_deviation_of_those_atoms'_levels_in_r²SCAN_eV": {"Hf": 0.05, "O": 0.21}, "electronic_permittivity_in_the_slab's_middle_in_r²SCAN": 4.5, "change_of_the_vacuum_level_from_the_clean_face's_in_r²SCAN_eV": -0.25}, "lines": [{"line": "In 3d5/2", "atom": "In1", "which_is": "In in C2H6In, bonded to 2 C, and to 2 O of the surface", "atoms_like_it_with_itself": 1, "bond_lengths_ang": {"C": [2.15, 2.16], "surface O": [2.14, 2.2]}, "height_over_the_clean_face's_outermost_heavy_atom_ang": 1.2, "binding_energy_eV": {"r²SCAN": 449.58, "HSE06": 449.6, "PBEsol": 449.53}, "shifts": [{"from": "free InMe3's In bonded to 3 C", "eV": {"r²SCAN": -0.91, "HSE06": -0.89, "PBEsol": -0.98}, "initial-state_part_in_r²SCAN_eV": 0.18, "final-state_part_in_r²SCAN_eV": -1.09}], "in_r²SCAN": {"bader_charge_without_and_with_the_hole_e": [1.43, 1.84], "species'_gain_of_bader_electrons_with_the_hole": 0.22, "correction_for_the_hole's_images_already_included_eV": 2.72}}, {"line": "C 1s", "atom": "C2", "which_is": "C in C2H6In, bonded to 3 H and In", "atoms_like_it_with_itself": 2, "bond_lengths_ang": {"H": [1.09, 1.09, 1.09], "In": [2.15]}, "height_over_the_clean_face's_outermost_heavy_atom_ang": 2.1, "binding_energy_eV": {"r²SCAN": 288.85, "HSE06": 288.91, "PBEsol": 288.94}, "shifts": [{"from": "free InMe3's C bonded to 3 H and In", "eV": {"r²SCAN": -0.5, "HSE06": -0.47, "PBEsol": -0.54}, "initial-state_part_in_r²SCAN_eV": 0.46, "final-state_part_in_r²SCAN_eV": -0.96}], "in_r²SCAN": {"bader_charge_without_and_with_the_hole_e": [-0.35, -1.2], "species'_gain_of_bader_electrons_with_the_hole": 0.14, "range_of_the_like_atoms'_initial-state_shifts_from_this_one_eV": [0.0, 0.16], "correction_for_the_hole's_images_already_included_eV": 2.87}}, {"line": "O 1s", "atom": "O3", "which_is": "surface O bonded to H and Hf, and to In of the species", "atoms_like_it_with_itself": 1, "bond_lengths_ang": {"H": [0.97], "Hf": [2.12], "species In": [2.2]}, "height_over_the_clean_face's_outermost_heavy_atom_ang": 0.1, "binding_energy_eV": {"r²SCAN": 536.6, "HSE06": 536.58, "PBEsol": 536.58}, "shifts": [{"from": "the substrate's own line", "eV": {"r²SCAN": 1.39, "HSE06": 1.39, "PBEsol": 1.24}, "initial-state_part_in_r²SCAN_eV": 0.43, "final-state_part_in_r²SCAN_eV": 0.96}], "in_r²SCAN": {"bader_charge_without_and_with_the_hole_e": [-1.29, -0.82], "correction_for_the_hole's_images_already_included_eV": 2.55}}, {"line": "O 1s", "atom": "O4", "which_is": "surface O bonded to 2 Hf, and to In of the species", "atoms_like_it_with_itself": 1, "bond_lengths_ang": {"Hf": [2.05, 2.07], "species In": [2.14]}, "height_over_the_clean_face's_outermost_heavy_atom_ang": -0.7, "binding_energy_eV": {"r²SCAN": 534.85, "HSE06": 534.84, "PBEsol": 535.0}, "shifts": [{"from": "the substrate's own line", "eV": {"r²SCAN": -0.35, "HSE06": -0.36, "PBEsol": -0.35}, "initial-state_part_in_r²SCAN_eV": -0.43, "final-state_part_in_r²SCAN_eV": 0.08}], "in_r²SCAN": {"bader_charge_without_and_with_the_hole_e": [-1.29, -0.79], "correction_for_the_hole's_images_already_included_eV": 2.45}}], "agreement_of_the_functionals": {"shifts_whose_sign_they_agree_on": 4, "shifts_whose_sign_they_disagree_on": 0, "their_mean_span": "0.08 eV, or 10% of the shifts' mean size"}, "clean_face's_top_atoms'_binding_energies_in_r²SCAN_eV": ["O bonded to H and Hf, 0.0 Å deep: 535.96", "O bonded to H and 2 Hf, 0.6 Å deep: 536.22", "O bonded to 3 Hf, 1.3 Å deep: 534.75", "O bonded to 3 Hf, 1.2 Å deep: 535.15", "O bonded to 4 Hf, 2.8 Å deep: 535.51", "O bonded to 3 Hf, 2.0 Å deep: 534.75", "O bonded to 3 Hf, 1.7 Å deep: 535.11", "O bonded to 3 Hf, 3.2 Å deep: 535.19"], "structure": {"about": "In Å, with z along the outward normal. The atoms with lines are numbered, and the rest of the species and the slab's nearest atoms follow.", "cell_ang": [[11.87, 0.0, 0.0], [-4.945, 11.033, 0.0], [0.0, 0.0, 24.0]], "atoms": ["In1 0.00 0.00 0.00", "C2 1.69 -0.92 0.96", "O3 1.00 1.67 -1.03", "O4 -0.45 -0.98 -1.84", "C -1.99 0.67 0.51", "H -2.13 0.65 1.59", "H -2.76 0.02 0.08", "H -2.18 1.69 0.16", "H 2.37 -0.16 1.33", "H 1.38 -1.55 1.79", "H 2.21 -1.53 0.22", "H 1.92 1.65 -0.73", "Hf 0.59 -1.92 -3.35", "Hf -2.09 -0.17 -2.82", "Hf 1.14 2.01 -3.12", "O -1.13 -1.03 -4.33", "O 2.41 -1.96 -2.32", "O 3.20 1.63 -2.47", "O -3.20 1.73 -2.34", "O -0.84 1.47 -3.02", "O -0.62 -3.54 -2.93", "O -3.07 -2.07 -2.49", "O 1.58 0.06 -3.80", "O 0.05 3.85 -2.92", "H -4.64 -2.32 -0.62"]}, "run_times": ["the ground state of a slab in VASP, in PBEsol and then r²SCAN and then HSE06, with its answer to a field (134 atoms): 3,200 s on 16 vCPUs (AMD EPYC).", "a core hole of a slab in VASP, in PBEsol and then r²SCAN and then HSE06, 4 runs (134 atoms): 1,924 to 2,649 s each on 16 vCPUs (AMD EPYC, Intel Xeon)."]}